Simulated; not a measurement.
{"formula": "BaLaAgSi3", "space_group": "Fmmm", "property": "optical response and colour of a metal", "method": {"name": "r²SCAN", "program": "dft", "known_error": "In our tests on 21 metals, its reflectance near 633 nm missed the measured one by 4 percentage points in the median, but by 19 to 28 in copper, TiN and AuAl₂, and in an earlier test by 38 in VN."}, "notes": ["The spectrum is that of independent particles, without local fields or spin–orbit coupling. The free electrons' damping isn't calculated, but taken as 0.1 eV. The transitions between bands are smeared by 0.1 eV, and their lifetimes, which would smooth peaks and dips, are left out.", "A reflectance is a flat surface's at normal incidence, and the colour is that of its mirror reflection in daylight. They and ε are means over polarisations. The film is free-standing and has that mean ε, and the sunlight is AM1.5G. The sphere is far smaller than the wavelength, and a value for a range is a mean over photon energy.", "r²SCAN misplaces the f levels of La, so the transitions from or to them are unreliable.", "The lowest plasmon is taken as the first energy at which ε₁ rises through zero with an ε₂ under 2, or under 5 if that zero is sharp. The strongest peak of energy loss can lie far higher. Over 8 eV ε₁ often grazes zero, so the plasmon can be many eV wide, and another zero could have counted. Its energy hasn't been tested against measurement."], "values": {"unscreened_plasma_energy_of_free_electrons_eV": 2.37, "least_unscreened_plasma_energy_over_polarisations_eV": 1.82, "polarisation_of_plasmon_and_onset": "along a", "lowest_plasmon_eV": 12.11, "interband_onset_eV": null, "reflectance_percent": {"450 nm": 43, "550 nm": 46, "633 nm": 40, "650 nm": 39}, "permittivity_at_633_nm": {"ε1": 12, "ε2": 14}, "interband_ε2": {"0.5 eV": 26, "0.75 eV": 19, "1 eV": 13, "1.25 eV": 17, "1.5 eV": 12, "2 eV": 15, "3 eV": 14, "5 eV": 8.4}, "colour_CIELAB": {"L*": 73, "a*": -4, "b*": 1, "C*": 4}, "sunlight_absorbed_by_an_opaque_piece_percent": 56, "daylight_through_a_10_nm_film_percent": 26, "width_of_hyperbolic_range_eV": 0.0, "absorption_of_a_small_sphere_in_water_um2_per_um3": {"400 to 700 nm": 12, "700 to 1350 nm": 6.5}, "mean_interband_ε2_from_800_to_2500_nm": 17}, "structure": {"cell": {"a": 8.46, "b": 9.279, "c": 14.944}, "sites": [["Ba", "8f", 0.25, 0.25, 0.25], ["La", "8h", 0, 0.2395, 0], ["Ag", "8i", 0, 0, 0.3354], ["Si", "8i", 0, 0, 0.1568], ["Si", "16n", 0.2446, 0, 0.0782]], "relaxed_in": "r²SCAN", "starting_structure": "a guess, made by putting other elements into a known structure and scaling its cell"}, "ground_state": {"method": "r²SCAN", "program": "dft", "energy_above_hull_meV_per_atom": 26, "magnetic_order": "none"}, "notes_on_the_results": {"notes": ["The free electrons' plasma energy is 2.37 eV (2.7 along a, 1.8 along b and 2.5 along c). The plasmon is given for light polarised along a, where the crystal conducts best. That polarisation's ε₁ first rises through zero at 0.51 eV, but with an ε₂ of 33 that is too damped to count as a plasmon. The lowest zero that is sharp, or has little loss, is the plasmon at 12.11 eV.", "Up to 8 eV, the mean ε₂ of the transitions between bands has local peaks of 18 at 1.2 eV and 18 at 2.2 eV. For light polarised along a, the ε₂ of the transitions between bands is already over 1 at 0.3 eV, the lowest energy that is looked at, so no onset is given. A clear window, in which it stays under 1 just above the plasmon, is looked for only where the plasmon lies under 5 eV.", "At 633 nm, by axis, ε is 13 + 21i along a, 6.5 + 5.1i along b and 15 + 15i along c. Depending on the polarisation, it reflects 49% along a, 26% along b and 45% along c, a contrast of 23 points.", "Between 0.5 and 5 eV, a small sphere of it in water absorbs with its most prominent peak at 1.52 eV, where its cross-section for each volume is 8.5 μm² per μm³ and ε is 2.4 + 10i for the polarisation that absorbs most. By 5 eV that cross-section has risen further, to 58. The sphere's plasmon needs ε₁ near −3.5 and a small ε₂.", "From 4.37 eV to 5.76 eV, ε₁ is negative for one polarisation and positive for another, and that is the widest of several such stretches. But to count as hyperbolic it has to be larger in size than ε₂ in both, and no such range is 0.05 eV wide. Within that stretch it comes nearest at 5.36 eV, where ε is −2.9 + 6.8i along a, 1.2 + 7.2i along b and −3.7 + 7.4i along c."]}, "run_times": {"this_property": ["r²SCAN single point with independent-particle optics (12 atoms, 200 k-points, 100-point k-mesh for the optics, 169 bands, k·p interpolation between the k-points): 1.7 min on 4 vCPUs (AMD EPYC)."]}}